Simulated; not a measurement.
{"formula": "CsCoPuSe3", "space_group": "Cmcm", "property": "band gap", "method": {"name": "HSE06, without phonons or spin–orbit coupling", "program": "dft", "known_error": "We have no test on such magnets, and in our tests on four magnetic dioxides of actinides HSE06 missed the measured gap by 0.3 eV on average."}, "notes": ["Whether the gap is direct is judged in the zone of the magnetic cell, which is twice as large as the crystal's primitive cell and folds its bands.", "HSE06 can open a false gap in a magnetic chalcogenide, pnictide or intermetallic compound of V, Cr, Fe, Co or Ni that is really a metal, or make a real gap far too wide: in one of our tests three times the measured one.", "HSE06 with spin–orbit coupling isn't set up here for magnets.", "Spin–orbit coupling, which is left out, splits a partly filled f shell, and may change this gap markedly.", "The remaining notes are on the crystal's structure and ground state.", "A partly filled 5f shell has several states in r²SCAN, and a calculation can end in one that is up to 0.1 eV per atom above the lowest, with another gap and another ranking of the magnetic orders.", "r²SCAN puts the filled 5f levels of plutonium too high and the empty ones too low, which can close a gap.", "Without a U, r²SCAN+rVV10 can turn an insulating sulfide or selenide with moments into a metal, as r²SCAN did GaV₄S₈ in our tests, though most such metals had no gap in HSE06 either.", "r²SCAN+rVV10 can give a metal moments that are too large, or that the real one lacks, and can choose the wrong order."], "caution": "The crystal's structure or ground state is in some doubt; see the notes after the results.", "values": {"band_gap_eV": 0.45, "gap_type": "indirect", "least_direct_gap_eV": 1.42, "band_gap_with_spin_orbit_eV": null}, "structure": {"cell": {"a": 4.166, "b": 15.722, "c": 10.888}, "sites": [["Cs", "4c", 0, 0.2613, 0.25], ["Co", "4c", 0, 0.5357, 0.25], ["Pu", "4a", 0, 0, 0], ["Se", "4c", 0, 0.9463, 0.25], ["Se", "8f", 0, 0.3814, 0.564]], "relaxed_in": "r²SCAN+rVV10", "starting_structure": "a calculated one from the Alexandria database"}, "ground_state": {"method": "r²SCAN+rVV10", "program": "dft", "energy_above_hull_meV_per_atom": 0, "band_gap_eV": 0.0, "band_gap_with_spin_orbit_eV": 0.0, "magnetic_order": "antiferromagnetic", "kind_of_order_is_decided_in_this_method": false}, "notes_on_the_results": {"notes": ["The remaining notes are on the crystal's structure and ground state.", "The ground state's moments on plutonium are the spins alone, without the orbital moments that spin–orbit coupling brings. The real moments on plutonium, and their order, may be quite different, or they may vanish.", "The magnetic order is undecided, since the lowest states are too close to rank with confidence.", "Spin–orbit coupling takes the ground state's density of states at the Fermi level from 0.13 to 0.27 per eV per atom."]}, "run_times": {"this_property": ["HSE06 single point with band energies, with its SCF unconverged, 2 runs (24 atoms, 12 k-points, bands at 4 k-points, spin-polarised): 7.7 to 13 min each on 32 vCPUs (Intel Xeon).", "PBEsol+U single point, 2 runs (24 atoms, 6 k-points, spin-polarised): 49 s to 9.2 min each on 4 vCPUs (Intel Xeon).", "PBEsol+U search for the lowest filling of the orbitals (24 atoms, 6 k-points, spin-polarised, light settings): 5.2 min on 16 vCPUs (Intel Xeon).", "HSE06 single point with band energies (24 atoms, 12 k-points, bands at 4 k-points, spin-polarised): 27 min on 32 vCPUs (Intel Xeon).", "Together these used 27 vCPU-hours."]}}